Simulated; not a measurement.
{"formula": "PN4H8I", "space_group": "P4/nbm", "property": "refractive index and optical absorption", "method": {"name": "r²SCAN+rVV10 by independent particles, moved to HSE06's gap, without excitons, local fields, phonons or spin–orbit coupling", "program": "dft", "known_error": "In our tests on three crystals of molecules or rare-gas atoms the refractive index was 6 to 9% too high, partly because their relaxed cells are denser than the measured ones."}, "notes": ["If p, d or f levels of I form a band edge, spin–orbit coupling mixes them, which can brighten a weak or forbidden transition, though not one that parity forbids, and can shrink the spread between polarisations.", "The onsets rest on HSE06's gap, which is too narrow in such crystals, and leave out excitons, which lower a real edge and so take back much of that error, or reverse it. In our two tests, that gap lay 0.3 and 0.4 eV above the measured edge of absorption.", "The remaining notes are on the crystal's structure and ground state.", "In a crystal of molecules, the gap in r²SCAN+rVV10 was typically 35 to 45% narrower than by G₀W₀ in our tests.", "With spin–orbit coupling a gap in r²SCAN+rVV10 is usually too narrow, so it needn't be nearer the real one than the gap without."], "caution": "Some of these results are doubtful; see the notes after them.", "structure": {"origin_choice": 2, "cell": {"a": 8.508, "c": 4.63}, "sites": [["P", "2c", 0.75, 0.25, 0], ["N", "8m", 0.1298, 0.8702, 0.1581], ["H", "16n", 0.0259, 0.6684, 0.7615], ["I", "2b", 0.25, 0.25, 0.5]], "relaxed_in": "r²SCAN+rVV10", "starting_structure": "a measured one from the Crystallography Open Database"}, "values": {"refractive_index_at_long_wavelengths": 1.68, "electronic_permittivity": 2.83, "refractive_index_at_589_nm": 1.71, "refractive_index_at_589_nm_by_polarisation": {"across c": 1.73, "along c": 1.66}, "birefringence_at_long_wavelengths": 0.074, "birefringence_at_589_nm": 0.077, "abbe_number": 37, "onset_of_direct_absorption_at_1_per_μm_eV": 5.42, "onset_above_band_gap_eV": 0.21, "onset_of_direct_absorption_at_10_per_μm_eV": 6.6, "direct_absorption_at_589_nm_per_μm": 0, "efficiency_of_an_ideal_solar_cell_0.5_μm_thick_by_direct_absorption_percent": 0.0}, "ground_state": {"method": "r²SCAN+rVV10", "program": "dft", "energy_above_hull_meV_per_atom": 11, "magnetic_order": "none"}, "notes_on_the_results": {"notes": ["Every transition is moved up by 0.71 eV, which makes the least direct gap 5.21 eV, as in HSE06. That is also its band gap.", "The transition across r²SCAN+rVV10's least direct gap, at Γ, is forbidden or nearly so: its Kane energy 2|p|²/m is under 0.01 eV. The first transition at that point whose mean Kane energy is 1 eV or more lies 0.08 eV higher.", "Some polarisation reaches 1 per μm at 5.31 eV, and at 5.79 eV all of them do, a spread of 0.48 eV. By axis, it is first reached at 5.79 eV across c and 5.31 eV along c.", "Up to 12 eV, the mean ε₂, smoothed by 0.1 eV, has peaks of 5.5 at 7.7 eV and 5.5 at 8.6 eV.", "Spin–orbit coupling, which is left out, narrows the least direct gap by 0.14 eV, and may move the onsets by as much."]}, "run_times": {"this_property": ["HSE06 single point (28 atoms, 16 k-points): 11 s on 16 vCPUs (AMD EPYC).", "r²SCAN+rVV10 single point with independent-particle optics (28 atoms, 54 k-points, 126 bands, k·p interpolation between the k-points): 49 s on 4 vCPUs (AMD EPYC).", "r²SCAN+rVV10 single point with independent-particle optics (28 atoms, 54 k-points, 1 k-point for the optics, 50 empty bands): 19 s on 4 vCPUs (AMD EPYC).", "Together these used 7.5 vCPU-minutes."]}}